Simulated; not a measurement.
{"material": "amorphous La₀.₈Sc₀.₂O₁.₅ on 4H-SiC", "family": "amorphous insulators on GaN and silicon carbide", "design": {"channel": "4H-SiC", "host": "La", "guest": "Sc", "share": 0.2, "nitrogen": 0}, "what": "one periodic stack of amorphous La₀.₈Sc₀.₂O₁.₅ and 4H-SiC(0001), with two interfaces", "formula": "La27Sc7C120H24O63Si120", "method": "Quenched from the melt with the learned potential PET-MAD, and partly relaxed in r²SCAN with the channel's inner planes held. The barriers use this stack's line-up, HSE06 edges for the channel, and dielectric-dependent PBE0 edges for the vibrating glass. The channel is two mirrored halves, whose backs are capped with hydrogen and face each other across a gap.", "check_against_measurements": {"summary": "Barriers for holes were compared with 18 photoemission values from three groups, mostly of simple oxides on GaN. A change of insulator within one group's values was 0.63 eV off, against 1.03 eV for predicting no change, but among the metal oxides alone it was hardly better than predicting no change. Barriers for electrons failed the same check (1.6 eV off, no better than no change), and oxynitrides, the interface's own dipole and the other properties are unchecked.", "properties": {"barrier for holes": {"bar": "missed, with an error in a change of 0.63 eV, where 0.5 was allowed and predicting no change gives 1.03", "least_change_taken_as_resolved": "0.65 eV"}}, "failed": {"barrier for electrons": "an error in a change of 1.63 eV, against a bar of 0.50 and 1.60 for predicting no change"}}, "caveats": ["The hybrid's gaps of these glasses can miss those of real films by about 2 eV either way. Silica's is 9.9 eV against a measured 8.9 (Afanas'ev and Stesmans, 2000), and MgO's barriers on GaN are 2.3 eV for holes and 0.1 for electrons, against a measured 1.2 and 2.8 (Supardan and colleagues, 2019)."], "caution": "Some of these results are doubtful; see the notes after them.", "quench_ps": 13.8, "barriers_ev": {"electrons": 0.699, "holes": 1.489}, "r2scan_gap_at_one_k_point_ev": 1.651, "largest_force_left_ev_angstrom": 0.07, "structure_from_learned_potential": {"lattice_angstrom": [[9.228, 5.328, 0.0], [-9.228, 5.328, 0.0], [0.0, 0.0, 45.601]], "sites_fractional": [["Si", 0.004, 0.5035, 0.6029], ["Si", 0.1657, 0.8371, 0.6027], ["Si", 0.0018, 0.0074, 0.6004], ["Si", 0.1718, 0.3347, 0.5963], ["Si", 0.3366, 0.6644, 0.6022], ["Si", 0.3348, 0.1675, 0.6012], ["Si", 0.5058, 0.4978, 0.6003], ["Si", 0.6685, 0.8364, 0.6024], ["Si", 0.4926, 0.9939, 0.601], ["Si", 0.6682, 0.3328, 0.6021], ["Si", 0.8348, 0.669, 0.603], ["Si", 0.8369, 0.1683, 0.6015], ["C", 0.1698, 0.6692, 0.5888], ["C", 0.3308, 0.9996, 0.587], ["C", 0.1697, 0.1675, 0.5857], ["C", 0.3394, 0.502, 0.5865], ["C", 0.5001, 0.8313, 0.5874], ["C", 0.503, 0.3314, 0.5866], ["C", 0.6697, 0.6693, 0.5878], ["C", 0.8335, 0.002, 0.587], ["C", 0.6661, 0.1644, 0.5884], ["C", 0.8359, 0.5015, 0.5885], ["C", 0.9995, 0.836, 0.5881], ["C", 0.0021, 0.3367, 0.5872], ["Si", 0.1672, 0.6674, 0.5467], ["Si", 0.3325, 0.9996, 0.5459], ["Si", 0.1673, 0.1667, 0.545], ["Si", 0.3344, 0.5005, 0.5453], ["Si", 0.4999, 0.8327, 0.5461], ["Si", 0.5008, 0.3328, 0.5457], ["Si", 0.6677, 0.6675, 0.5463], ["Si", 0.8327, 0.9999, 0.5459], ["Si", 0.6663, 0.1661, 0.5465], ["Si", 0.8338, 0.5005, 0.5466], ["Si", 0.9996, 0.8335, 0.5464], ["Si", 0.0002, 0.334, 0.5456], ["C", 0.1667, 0.5, 0.5321], ["C", 0.3333, 0.8333, 0.5321], ["C", 0.1667, 1.0, 0.5321], ["C", 0.3333, 0.3333, 0.5321], ["C", 0.5, 0.6667, 0.5321], ["C", 0.5, 0.1667, 0.5321], ["C", 0.6667, 0.5, 0.5321], ["C", 0.8333, 0.8333, 0.5321], ["C", 0.6667, 1.0, 0.5321], ["C", 0.8333, 0.3333, 0.5321], ["C", 0.0, 0.6667, 0.5321], ["C", 0.0, 0.1667, 0.5321], ["Si", 0.1667, 0.5, 0.4905], ["Si", 0.3333, 0.8333, 0.4905], ["Si", 0.1667, 1.0, 0.4905], ["Si", 0.3333, 0.3333, 0.4905], ["Si", 0.5, 0.6667, 0.4905], ["Si", 0.5, 0.1667, 0.4905], ["Si", 0.6667, 0.5, 0.4905], ["Si", 0.8333, 0.8333, 0.4905], ["Si", 0.6667, 1.0, 0.4905], ["Si", 0.8333, 0.3333, 0.4905], ["Si", 0.0, 0.6667, 0.4905], ["Si", 0.0, 0.1667, 0.4905], ["C", 0.1667, 0.6667, 0.4767], ["C", 0.3333, 0.0, 0.4767], ["C", 0.1667, 0.1667, 0.4767], ["C", 0.3333, 0.5, 0.4767], ["C", 0.5, 0.8333, 0.4767], ["C", 0.5, 0.3333, 0.4767], ["C", 0.6667, 0.6667, 0.4767], ["C", 0.8333, 0.0, 0.4767], ["C", 0.6667, 0.1667, 0.4767], ["C", 0.8333, 0.5, 0.4767], ["C", 0.0, 0.8333, 0.4767], ["C", 0.0, 0.3333, 0.4767], ["Si", 0.1667, 0.6667, 0.4353], ["Si", 0.3333, 0.0, 0.4353], ["Si", 0.1667, 0.1667, 0.4353], ["Si", 0.3333, 0.5, 0.4353], ["Si", 0.5, 0.8333, 0.4353], ["Si", 0.5, 0.3333, 0.4353], ["Si", 0.6667, 0.6667, 0.4353], ["Si", 0.8333, 0.0, 0.4353], ["Si", 0.6667, 0.1667, 0.4353], ["Si", 0.8333, 0.5, 0.4353], ["Si", 0.0, 0.8333, 0.4353], ["Si", 0.0, 0.3333, 0.4353], ["C", 1.0, 0.5, 0.4216], ["C", 0.1667, 0.8333, 0.4216], ["C", 0.0, 0.0, 0.4216], ["C", 0.1667, 0.3333, 0.4216], ["C", 0.3333, 0.6667, 0.4216], ["C", 0.3333, 0.1667, 0.4216], ["C", 0.5, 0.5, 0.4216], ["C", 0.6667, 0.8333, 0.4216], ["C", 0.5, 1.0, 0.4216], ["C", 0.6667, 0.3333, 0.4216], ["C", 0.8333, 0.6667, 0.4216], ["C", 0.8333, 0.1667, 0.4216], ["Si", 1.0, 0.5, 0.3801], ["Si", 0.1667, 0.8333, 0.3801], ["Si", 0.0, 0.0, 0.3801], ["Si", 0.1667, 0.3333, 0.3801], ["Si", 0.3333, 0.6667, 0.3801], ["Si", 0.3333, 0.1667, 0.3801], ["Si", 0.5, 0.5, 0.3801], ["Si", 0.6667, 0.8333, 0.3801], ["Si", 0.5, 1.0, 0.3801], ["Si", 0.6667, 0.3333, 0.3801], ["Si", 0.8333, 0.6667, 0.3801], ["Si", 0.8333, 0.1667, 0.3801], ["C", 0.1667, 0.6667, 0.3663], ["C", 0.3333, 0.0, 0.3663], ["C", 0.1667, 0.1667, 0.3663], ["C", 0.3333, 0.5, 0.3663], ["C", 0.5, 0.8333, 0.3663], ["C", 0.5, 0.3333, 0.3663], ["C", 0.6667, 0.6667, 0.3663], ["C", 0.8333, 0.0, 0.3663], ["C", 0.6667, 0.1667, 0.3663], ["C", 0.8333, 0.5, 0.3663], ["C", 0.0, 0.8333, 0.3663], ["C", 0.0, 0.3333, 0.3663], ["H", 0.1667, 0.6667, 0.3428], ["H", 0.3333, 0.0, 0.3428], ["H", 0.1667, 0.1667, 0.3428], ["H", 0.3333, 0.5, 0.3428], ["H", 0.5, 0.8333, 0.3428], ["H", 0.5, 0.3333, 0.3428], ["H", 0.6667, 0.6667, 0.3428], ["H", 0.8333, 0.0, 0.3428], ["H", 0.6667, 0.1667, 0.3428], ["H", 0.8333, 0.5, 0.3428], ["H", 0.0, 0.8333, 0.3428], ["H", 0.0, 0.3333, 0.3428], ["Si", 0.0006, 0.5024, 0.9966], ["Si", 0.1637, 0.8363, 0.9987], ["Si", 0.0021, 0.0061, 1.0], ["Si", 0.1634, 0.3349, 0.0025], ["Si", 0.3356, 0.6663, 0.9996], ["Si", 0.3329, 0.1692, 0.005], ["Si", 0.5034, 0.5008, 0.9996], ["Si", 0.6687, 0.8351, 0.9972], ["Si", 0.4938, 0.9977, 0.9996], ["Si", 0.6644, 0.3279, 0.9988], ["Si", 0.8317, 0.663, 0.9993], ["Si", 0.8322, 0.1666, 0.9997], ["C", 0.1674, 0.6691, 0.0122], ["C", 0.3298, 0.9989, 0.0146], ["C", 0.1655, 0.169, 0.0154], ["C", 0.3352, 0.5002, 0.0142], ["C", 0.5012, 0.8339, 0.0128], ["C", 0.5028, 0.3355, 0.0143], ["C", 0.6674, 0.6682, 0.013], ["C", 0.8334, 0.0004, 0.0134], ["C", 0.6631, 0.163, 0.0136], ["C", 0.8324, 0.4969, 0.0128], ["C", 0.9978, 0.8345, 0.0131], ["C", 0.9971, 0.3358, 0.0139], ["Si", 0.1664, 0.6669, 0.0542], ["Si", 0.3327, 0.9994, 0.0557], ["Si", 0.1663, 0.1667, 0.0563], ["Si", 0.3341, 0.5006, 0.0553], ["Si", 0.5007, 0.8336, 0.0545], ["Si", 0.5009, 0.3339, 0.0556], ["Si", 0.6669, 0.6674, 0.0546], ["Si", 0.8328, 0.9995, 0.0548], ["Si", 0.6662, 0.166, 0.0549], ["Si", 0.8334, 0.4992, 0.0544], ["Si", 0.9993, 0.8332, 0.0547], ["Si", 0.9989, 0.3343, 0.055], ["C", 0.1667, 0.5, 0.0689], ["C", 0.3333, 0.8333, 0.0689], ["C", 0.1667, 1.0, 0.0689], ["C", 0.3333, 0.3333, 0.0689], ["C", 0.5, 0.6667, 0.0689], ["C", 0.5, 0.1667, 0.0689], ["C", 0.6667, 0.5, 0.0689], ["C", 0.8333, 0.8333, 0.0689], ["C", 0.6667, 1.0, 0.0689], ["C", 0.8333, 0.3333, 0.0689], ["C", 0.0, 0.6667, 0.0689], ["C", 0.0, 0.1667, 0.0689], ["Si", 0.1667, 0.5, 0.1104], ["Si", 0.3333, 0.8333, 0.1104], ["Si", 0.1667, 1.0, 0.1104], ["Si", 0.3333, 0.3333, 0.1104], ["Si", 0.5, 0.6667, 0.1104], ["Si", 0.5, 0.1667, 0.1104], ["Si", 0.6667, 0.5, 0.1104], ["Si", 0.8333, 0.8333, 0.1104], ["Si", 0.6667, 1.0, 0.1104], ["Si", 0.8333, 0.3333, 0.1104], ["Si", 0.0, 0.6667, 0.1104], ["Si", 0.0, 0.1667, 0.1104], ["C", 0.1667, 0.6667, 0.1243], ["C", 0.3333, 0.0, 0.1243], ["C", 0.1667, 0.1667, 0.1243], ["C", 0.3333, 0.5, 0.1243], ["C", 0.5, 0.8333, 0.1243], ["C", 0.5, 0.3333, 0.1243], ["C", 0.6667, 0.6667, 0.1243], ["C", 0.8333, 0.0, 0.1243], ["C", 0.6667, 0.1667, 0.1243], ["C", 0.8333, 0.5, 0.1243], ["C", 0.0, 0.8333, 0.1243], ["C", 0.0, 0.3333, 0.1243], ["Si", 0.1667, 0.6667, 0.1657], ["Si", 0.3333, 0.0, 0.1657], ["Si", 0.1667, 0.1667, 0.1657], ["Si", 0.3333, 0.5, 0.1657], ["Si", 0.5, 0.8333, 0.1657], ["Si", 0.5, 0.3333, 0.1657], ["Si", 0.6667, 0.6667, 0.1657], ["Si", 0.8333, 0.0, 0.1657], ["Si", 0.6667, 0.1667, 0.1657], ["Si", 0.8333, 0.5, 0.1657], ["Si", 0.0, 0.8333, 0.1657], ["Si", 0.0, 0.3333, 0.1657], ["C", 1.0, 0.5, 0.1793], ["C", 0.1667, 0.8333, 0.1793], ["C", 0.0, 0.0, 0.1793], ["C", 0.1667, 0.3333, 0.1793], ["C", 0.3333, 0.6667, 0.1793], ["C", 0.3333, 0.1667, 0.1793], ["C", 0.5, 0.5, 0.1793], ["C", 0.6667, 0.8333, 0.1793], ["C", 0.5, 1.0, 0.1793], ["C", 0.6667, 0.3333, 0.1793], ["C", 0.8333, 0.6667, 0.1793], ["C", 0.8333, 0.1667, 0.1793], ["Si", 1.0, 0.5, 0.2209], ["Si", 0.1667, 0.8333, 0.2209], ["Si", 0.0, 0.0, 0.2209], ["Si", 0.1667, 0.3333, 0.2209], ["Si", 0.3333, 0.6667, 0.2209], ["Si", 0.3333, 0.1667, 0.2209], ["Si", 0.5, 0.5, 0.2209], ["Si", 0.6667, 0.8333, 0.2209], ["Si", 0.5, 1.0, 0.2209], ["Si", 0.6667, 0.3333, 0.2209], ["Si", 0.8333, 0.6667, 0.2209], ["Si", 0.8333, 0.1667, 0.2209], ["C", 0.1667, 0.6667, 0.2347], ["C", 0.3333, 0.0, 0.2347], ["C", 0.1667, 0.1667, 0.2347], ["C", 0.3333, 0.5, 0.2347], ["C", 0.5, 0.8333, 0.2347], ["C", 0.5, 0.3333, 0.2347], ["C", 0.6667, 0.6667, 0.2347], ["C", 0.8333, 0.0, 0.2347], ["C", 0.6667, 0.1667, 0.2347], ["C", 0.8333, 0.5, 0.2347], ["C", 0.0, 0.8333, 0.2347], ["C", 0.0, 0.3333, 0.2347], ["H", 0.1667, 0.6667, 0.2582], ["H", 0.3333, 0.0, 0.2582], ["H", 0.1667, 0.1667, 0.2582], ["H", 0.3333, 0.5, 0.2582], ["H", 0.5, 0.8333, 0.2582], ["H", 0.5, 0.3333, 0.2582], ["H", 0.6667, 0.6667, 0.2582], ["H", 0.8333, 0.0, 0.2582], ["H", 0.6667, 0.1667, 0.2582], ["H", 0.8333, 0.5, 0.2582], ["H", 0.0, 0.8333, 0.2582], ["H", 0.0, 0.3333, 0.2582], ["O", 0.7711, 0.4406, 0.7512], ["O", 0.2834, 0.9118, 0.8354], ["O", 0.1578, 0.8406, 0.6384], ["La", 0.7544, 0.6431, 0.7308], ["O", 0.5156, 0.167, 0.6904], ["O", 0.9267, 0.2487, 0.8159], ["O", 0.6753, 0.0987, 0.7359], ["La", 0.9945, 0.8947, 0.6718], ["O", 0.3321, 0.1725, 0.6363], ["O", 0.0053, 0.5113, 0.9609], ["O", 0.4358, 0.1273, 0.7786], ["O", 0.4601, 0.8645, 0.8994], ["Sc", 0.6745, 0.2843, 0.7182], ["La", 0.2574, 0.7513, 0.6728], ["O", 0.2668, 0.7753, 0.7365], ["O", 0.1944, 0.5132, 0.6977], ["O", 0.1493, 0.9493, 0.9058], ["O", 0.3411, 0.6526, 0.9639], ["O", 0.0496, 0.2512, 0.8735], ["O", 0.1629, 0.8529, 0.963], ["O", 0.6989, 0.3424, 0.8114], ["O", 0.4526, 0.8616, 0.7903], ["O", 0.8528, 0.1801, 0.6371], ["O", 0.969, 0.7722, 0.7706], ["La", 0.9284, 0.8441, 0.9318], ["Sc", 0.1087, 0.3999, 0.7953], ["O", 0.8309, 0.654, 0.9638], ["O", 0.2864, 0.3827, 0.7833], ["O", 0.0082, 0.501, 0.639], ["O", 0.6751, 0.8387, 0.9615], ["O", 0.8105, 0.9768, 0.9048], ["Sc", 0.8426, 0.502, 0.6654], ["La", 0.096, 0.3193, 0.6617], ["O", 0.3587, 0.3808, 0.6831], ["O", 0.7212, 0.3997, 0.8736], ["O", 0.8398, 0.6698, 0.6392], ["Sc", 0.8423, 0.8198, 0.7946], ["La", 0.954, 0.4281, 0.8598], ["Sc", 0.8625, 0.5359, 0.793], ["La", 0.8544, 0.058, 0.8532], ["O", 0.0113, 0.0366, 0.6354], ["Sc", 0.4816, 0.3058, 0.6646], ["O", 0.6289, 0.0396, 0.8409], ["O", 0.7512, 0.6594, 0.9013], ["La", 0.8903, 0.0869, 0.7333], ["O", 0.9295, 0.6174, 0.8339], ["O", 0.4677, 0.9915, 0.9643], ["O", 0.337, 0.6446, 0.6379], ["La", 0.7895, 0.461, 0.9256], ["O", 0.512, 0.175, 0.9081], ["O", 0.8503, 0.2869, 0.9065], ["O", 0.6981, 0.6071, 0.7951], ["O", 0.157, 0.332, 0.967], ["La", 0.5033, 0.8154, 0.7417], ["O", 0.0674, 0.1556, 0.6985], ["La", 0.2466, 0.8821, 0.7797], ["O", 0.0577, 0.5539, 0.7832], ["Sc", 0.3274, 0.461, 0.944], ["La", 0.6434, 0.0741, 0.9286], ["O", 0.8027, 0.8497, 0.705], ["O", 0.4917, 0.8311, 0.6906], ["O", 0.5282, 0.6623, 0.8612], ["O", 0.2035, 0.5241, 0.8364], ["O", 0.044, 0.3236, 0.7508], ["La", 0.6677, 0.1275, 0.7908], ["La", 0.6953, 0.5778, 0.852], ["La", 0.2258, 0.7216, 0.9274], ["O", 0.9809, 0.6701, 0.6941], ["La", 0.0769, 0.8284, 0.8606], ["La", 0.6486, 0.0621, 0.6681], ["La", 0.4863, 0.3571, 0.7914], ["La", 0.3236, 0.1189, 0.9377], ["O", 0.6689, 0.4684, 0.693], ["O", 0.4695, 0.9727, 0.6362], ["O", 0.6483, 0.3095, 0.9635], ["La", 0.2949, 0.4088, 0.8672], ["O", 0.7727, 0.936, 0.7742], ["O", 0.5119, 0.4882, 0.6354], ["O", 0.0223, 0.0318, 0.9645], ["O", 0.3117, 0.5591, 0.9081], ["O", 0.2753, 0.2899, 0.9169], ["La", 0.4169, 0.7861, 0.8404], ["La", 0.5789, 0.739, 0.9116], ["O", 0.6699, 0.3351, 0.6382], ["O", 0.5038, 0.4922, 0.9638], ["La", 0.5375, 0.6475, 0.6719], ["O", 0.8495, 0.3398, 0.6941], ["O", 0.8318, 0.1655, 0.9644], ["La", 0.0043, 0.2114, 0.9257], ["O", 0.4559, 0.3489, 0.842], ["O", 0.5134, 0.6025, 0.731], ["La", 0.5255, 0.1823, 0.8588], ["O", 0.8995, 0.8766, 0.8364], ["La", 0.0373, 0.535, 0.7312], ["O", 0.669, 0.8428, 0.6381], ["O", 0.037, 0.629, 0.8936], ["La", 0.2762, 0.381, 0.7281]]}, "structure_after_r2scan": {"lattice_angstrom": [[9.228, 5.328, 0.0], [-9.228, 5.328, 0.0], [0.0, 0.0, 45.601]], "sites_fractional": [["Si", 0.0033, 0.5043, 0.603], ["Si", 0.1657, 0.8366, 0.6026], ["Si", 0.9997, 0.006, 0.6002], ["Si", 0.1698, 0.3339, 0.5904], ["Si", 0.3351, 0.6648, 0.602], ["Si", 0.3355, 0.1675, 0.601], ["Si", 0.5057, 0.4968, 0.6002], ["Si", 0.6675, 0.8354, 0.6021], ["Si", 0.4927, 0.9939, 0.6009], ["Si", 0.6673, 0.3319, 0.6021], ["Si", 0.8333, 0.6677, 0.6028], ["Si", 0.8338, 0.165, 0.6018], ["C", 0.1688, 0.6686, 0.5886], ["C", 0.3306, 0.9996, 0.587], ["C", 0.169, 0.1669, 0.5856], ["C", 0.3379, 0.5008, 0.5867], ["C", 0.4992, 0.8307, 0.5873], ["C", 0.5025, 0.3313, 0.5865], ["C", 0.6683, 0.6683, 0.5877], ["C", 0.8326, 0.0009, 0.5868], ["C", 0.6658, 0.1642, 0.5883], ["C", 0.8352, 0.5006, 0.5885], ["C", 0.9991, 0.8356, 0.5882], ["C", 0.0013, 0.3354, 0.5877], ["Si", 0.1671, 0.668, 0.5467], ["Si", 0.3329, 0.9997, 0.546], ["Si", 0.1672, 0.1656, 0.5443], ["Si", 0.3353, 0.5013, 0.5447], ["Si", 0.4996, 0.8329, 0.5462], ["Si", 0.5013, 0.3326, 0.5458], ["Si", 0.6678, 0.6673, 0.5463], ["Si", 0.8319, 0.9992, 0.5459], ["Si", 0.6658, 0.1655, 0.5465], ["Si", 0.8337, 0.5007, 0.5467], ["Si", 0.9991, 0.8331, 0.5465], ["Si", 0.9989, 0.3336, 0.545], ["C", 0.1667, 0.5, 0.5321], ["C", 0.3333, 0.8333, 0.5321], ["C", 0.1667, 1.0, 0.5321], ["C", 0.3333, 0.3333, 0.5321], ["C", 0.5, 0.6667, 0.5321], ["C", 0.5, 0.1667, 0.5321], ["C", 0.6667, 0.5, 0.5321], ["C", 0.8333, 0.8333, 0.5321], ["C", 0.6667, 1.0, 0.5321], ["C", 0.8333, 0.3333, 0.5321], ["C", 0.0, 0.6667, 0.5321], ["C", 0.0, 0.1667, 0.5321], ["Si", 0.1667, 0.5, 0.4905], ["Si", 0.3333, 0.8333, 0.4905], ["Si", 0.1667, 1.0, 0.4905], ["Si", 0.3333, 0.3333, 0.4905], ["Si", 0.5, 0.6667, 0.4905], ["Si", 0.5, 0.1667, 0.4905], ["Si", 0.6667, 0.5, 0.4905], ["Si", 0.8333, 0.8333, 0.4905], ["Si", 0.6667, 1.0, 0.4905], ["Si", 0.8333, 0.3333, 0.4905], ["Si", 0.0, 0.6667, 0.4905], ["Si", 0.0, 0.1667, 0.4905], ["C", 0.1667, 0.6667, 0.4767], ["C", 0.3333, 0.0, 0.4767], ["C", 0.1667, 0.1667, 0.4767], ["C", 0.3333, 0.5, 0.4767], ["C", 0.5, 0.8333, 0.4767], ["C", 0.5, 0.3333, 0.4767], ["C", 0.6667, 0.6667, 0.4767], ["C", 0.8333, 0.0, 0.4767], ["C", 0.6667, 0.1667, 0.4767], ["C", 0.8333, 0.5, 0.4767], ["C", 0.0, 0.8333, 0.4767], ["C", 0.0, 0.3333, 0.4767], ["Si", 0.1667, 0.6667, 0.4353], ["Si", 0.3333, 0.0, 0.4353], ["Si", 0.1667, 0.1667, 0.4353], ["Si", 0.3333, 0.5, 0.4353], ["Si", 0.5, 0.8333, 0.4353], ["Si", 0.5, 0.3333, 0.4353], ["Si", 0.6667, 0.6667, 0.4353], ["Si", 0.8333, 0.0, 0.4353], ["Si", 0.6667, 0.1667, 0.4353], ["Si", 0.8333, 0.5, 0.4353], ["Si", 0.0, 0.8333, 0.4353], ["Si", 0.0, 0.3333, 0.4353], ["C", 1.0, 0.5, 0.4216], ["C", 0.1667, 0.8333, 0.4216], ["C", 0.0, 0.0, 0.4216], ["C", 0.1667, 0.3333, 0.4216], ["C", 0.3333, 0.6667, 0.4216], ["C", 0.3333, 0.1667, 0.4216], ["C", 0.5, 0.5, 0.4216], ["C", 0.6667, 0.8333, 0.4216], ["C", 0.5, 1.0, 0.4216], ["C", 0.6667, 0.3333, 0.4216], ["C", 0.8333, 0.6667, 0.4216], ["C", 0.8333, 0.1667, 0.4216], ["Si", 1.0, 0.5, 0.3801], ["Si", 0.1667, 0.8333, 0.3801], ["Si", 0.0, 0.0, 0.3801], ["Si", 0.1667, 0.3333, 0.3801], ["Si", 0.3333, 0.6667, 0.3801], ["Si", 0.3333, 0.1667, 0.3801], ["Si", 0.5, 0.5, 0.3801], ["Si", 0.6667, 0.8333, 0.3801], ["Si", 0.5, 1.0, 0.3801], ["Si", 0.6667, 0.3333, 0.3801], ["Si", 0.8333, 0.6667, 0.3801], ["Si", 0.8333, 0.1667, 0.3801], ["C", 0.1667, 0.6667, 0.3663], ["C", 0.3333, 0.0, 0.3663], ["C", 0.1667, 0.1667, 0.3663], ["C", 0.3333, 0.5, 0.3663], ["C", 0.5, 0.8333, 0.3663], ["C", 0.5, 0.3333, 0.3663], ["C", 0.6667, 0.6667, 0.3663], ["C", 0.8333, 0.0, 0.3663], ["C", 0.6667, 0.1667, 0.3663], ["C", 0.8333, 0.5, 0.3663], ["C", 0.0, 0.8333, 0.3663], ["C", 0.0, 0.3333, 0.3663], ["H", 0.1667, 0.6667, 0.3428], ["H", 0.3333, 0.0, 0.3428], ["H", 0.1667, 0.1667, 0.3428], ["H", 0.3333, 0.5, 0.3428], ["H", 0.5, 0.8333, 0.3428], ["H", 0.5, 0.3333, 0.3428], ["H", 0.6667, 0.6667, 0.3428], ["H", 0.8333, 0.0, 0.3428], ["H", 0.6667, 0.1667, 0.3428], ["H", 0.8333, 0.5, 0.3428], ["H", 0.0, 0.8333, 0.3428], ["H", 0.0, 0.3333, 0.3428], ["Si", 0.9995, 0.5008, 0.9967], ["Si", 0.1608, 0.8329, 0.9989], ["Si", 0.0001, 0.0031, 1.0], ["Si", 0.1628, 0.3352, 0.0025], ["Si", 0.3349, 0.6658, 0.9994], ["Si", 0.3329, 0.1683, 0.0104], ["Si", 0.5017, 0.5007, 0.9997], ["Si", 0.6677, 0.8337, 0.9973], ["Si", 0.4952, 0.9973, 0.9998], ["Si", 0.665, 0.3265, 0.9988], ["Si", 0.83, 0.6614, 0.9994], ["Si", 0.8317, 0.1652, 0.9997], ["C", 0.1667, 0.6678, 0.0122], ["C", 0.3292, 0.9984, 0.0143], ["C", 0.1654, 0.168, 0.0151], ["C", 0.3341, 0.4995, 0.0142], ["C", 0.5004, 0.8331, 0.0129], ["C", 0.502, 0.3344, 0.0141], ["C", 0.6661, 0.6668, 0.013], ["C", 0.833, 0.9994, 0.0134], ["C", 0.6634, 0.1623, 0.0137], ["C", 0.8315, 0.496, 0.0128], ["C", 0.9965, 0.8329, 0.0132], ["C", 0.9965, 0.3344, 0.0138], ["Si", 0.1658, 0.6662, 0.0541], ["Si", 0.3325, 0.9985, 0.0563], ["Si", 0.1653, 0.1665, 0.0568], ["Si", 0.3339, 0.5009, 0.0552], ["Si", 0.501, 0.8334, 0.0544], ["Si", 0.5018, 0.3348, 0.0562], ["Si", 0.6666, 0.6675, 0.0545], ["Si", 0.8324, 0.9988, 0.0546], ["Si", 0.6668, 0.1658, 0.0548], ["Si", 0.8336, 0.4988, 0.0543], ["Si", 0.9984, 0.8323, 0.0546], ["Si", 0.9988, 0.3345, 0.0549], ["C", 0.1667, 0.5, 0.0689], ["C", 0.3333, 0.8333, 0.0689], ["C", 0.1667, 1.0, 0.0689], ["C", 0.3333, 0.3333, 0.0689], ["C", 0.5, 0.6667, 0.0689], ["C", 0.5, 0.1667, 0.0689], ["C", 0.6667, 0.5, 0.0689], ["C", 0.8333, 0.8333, 0.0689], ["C", 0.6667, 1.0, 0.0689], ["C", 0.8333, 0.3333, 0.0689], ["C", 0.0, 0.6667, 0.0689], ["C", 0.0, 0.1667, 0.0689], ["Si", 0.1667, 0.5, 0.1104], ["Si", 0.3333, 0.8333, 0.1104], ["Si", 0.1667, 1.0, 0.1104], ["Si", 0.3333, 0.3333, 0.1104], ["Si", 0.5, 0.6667, 0.1104], ["Si", 0.5, 0.1667, 0.1104], ["Si", 0.6667, 0.5, 0.1104], ["Si", 0.8333, 0.8333, 0.1104], ["Si", 0.6667, 1.0, 0.1104], ["Si", 0.8333, 0.3333, 0.1104], ["Si", 0.0, 0.6667, 0.1104], ["Si", 0.0, 0.1667, 0.1104], ["C", 0.1667, 0.6667, 0.1243], ["C", 0.3333, 0.0, 0.1243], ["C", 0.1667, 0.1667, 0.1243], ["C", 0.3333, 0.5, 0.1243], ["C", 0.5, 0.8333, 0.1243], ["C", 0.5, 0.3333, 0.1243], ["C", 0.6667, 0.6667, 0.1243], ["C", 0.8333, 0.0, 0.1243], ["C", 0.6667, 0.1667, 0.1243], ["C", 0.8333, 0.5, 0.1243], ["C", 0.0, 0.8333, 0.1243], ["C", 0.0, 0.3333, 0.1243], ["Si", 0.1667, 0.6667, 0.1657], ["Si", 0.3333, 0.0, 0.1657], ["Si", 0.1667, 0.1667, 0.1657], ["Si", 0.3333, 0.5, 0.1657], ["Si", 0.5, 0.8333, 0.1657], ["Si", 0.5, 0.3333, 0.1657], ["Si", 0.6667, 0.6667, 0.1657], ["Si", 0.8333, 0.0, 0.1657], ["Si", 0.6667, 0.1667, 0.1657], ["Si", 0.8333, 0.5, 0.1657], ["Si", 0.0, 0.8333, 0.1657], ["Si", 0.0, 0.3333, 0.1657], ["C", 1.0, 0.5, 0.1793], ["C", 0.1667, 0.8333, 0.1793], ["C", 0.0, 0.0, 0.1793], ["C", 0.1667, 0.3333, 0.1793], ["C", 0.3333, 0.6667, 0.1793], ["C", 0.3333, 0.1667, 0.1793], ["C", 0.5, 0.5, 0.1793], ["C", 0.6667, 0.8333, 0.1793], ["C", 0.5, 1.0, 0.1793], ["C", 0.6667, 0.3333, 0.1793], ["C", 0.8333, 0.6667, 0.1793], ["C", 0.8333, 0.1667, 0.1793], ["Si", 1.0, 0.5, 0.2209], ["Si", 0.1667, 0.8333, 0.2209], ["Si", 0.0, 0.0, 0.2209], ["Si", 0.1667, 0.3333, 0.2209], ["Si", 0.3333, 0.6667, 0.2209], ["Si", 0.3333, 0.1667, 0.2209], ["Si", 0.5, 0.5, 0.2209], ["Si", 0.6667, 0.8333, 0.2209], ["Si", 0.5, 1.0, 0.2209], ["Si", 0.6667, 0.3333, 0.2209], ["Si", 0.8333, 0.6667, 0.2209], ["Si", 0.8333, 0.1667, 0.2209], ["C", 0.1667, 0.6667, 0.2347], ["C", 0.3333, 0.0, 0.2347], ["C", 0.1667, 0.1667, 0.2347], ["C", 0.3333, 0.5, 0.2347], ["C", 0.5, 0.8333, 0.2347], ["C", 0.5, 0.3333, 0.2347], ["C", 0.6667, 0.6667, 0.2347], ["C", 0.8333, 0.0, 0.2347], ["C", 0.6667, 0.1667, 0.2347], ["C", 0.8333, 0.5, 0.2347], ["C", 0.0, 0.8333, 0.2347], ["C", 0.0, 0.3333, 0.2347], ["H", 0.1667, 0.6667, 0.2582], ["H", 0.3333, 0.0, 0.2582], ["H", 0.1667, 0.1667, 0.2582], ["H", 0.3333, 0.5, 0.2582], ["H", 0.5, 0.8333, 0.2582], ["H", 0.5, 0.3333, 0.2582], ["H", 0.6667, 0.6667, 0.2582], ["H", 0.8333, 0.0, 0.2582], ["H", 0.6667, 0.1667, 0.2582], ["H", 0.8333, 0.5, 0.2582], ["H", 0.0, 0.8333, 0.2582], ["H", 0.0, 0.3333, 0.2582], ["O", 0.7597, 0.4339, 0.7516], ["O", 0.2747, 0.9032, 0.8354], ["O", 0.1566, 0.8365, 0.6383], ["La", 0.7511, 0.6439, 0.7315], ["O", 0.5078, 0.1655, 0.6908], ["O", 0.9168, 0.2317, 0.8148], ["O", 0.6705, 0.095, 0.7357], ["La", 0.9881, 0.8861, 0.6701], ["O", 0.3281, 0.1737, 0.636], ["O", 0.0034, 0.5083, 0.9609], ["O", 0.432, 0.123, 0.7785], ["O", 0.4543, 0.8592, 0.8991], ["Sc", 0.666, 0.2807, 0.7187], ["La", 0.2511, 0.7408, 0.6729], ["O", 0.259, 0.7596, 0.7372], ["O", 0.1808, 0.5, 0.6966], ["O", 0.1506, 0.9418, 0.9064], ["O", 0.3397, 0.6505, 0.9637], ["O", 0.0432, 0.2449, 0.8734], ["O", 0.1619, 0.8509, 0.9634], ["O", 0.6937, 0.3372, 0.8124], ["O", 0.4496, 0.8555, 0.7906], ["O", 0.8499, 0.1783, 0.6372], ["O", 0.9659, 0.7577, 0.7715], ["La", 0.9243, 0.842, 0.9319], ["Sc", 0.1002, 0.3865, 0.7953], ["O", 0.8304, 0.6536, 0.9638], ["O", 0.2758, 0.3671, 0.7826], ["O", 0.0066, 0.4993, 0.6389], ["O", 0.6733, 0.8361, 0.9616], ["O", 0.8087, 0.9747, 0.9056], ["Sc", 0.8393, 0.4966, 0.6656], ["La", 0.1033, 0.312, 0.6607], ["O", 0.3492, 0.3736, 0.6823], ["O", 0.7115, 0.3927, 0.8745], ["O", 0.8358, 0.6672, 0.639], ["Sc", 0.8392, 0.8092, 0.7943], ["La", 0.9455, 0.4208, 0.8595], ["Sc", 0.8573, 0.53, 0.7933], ["La", 0.8456, 0.05, 0.8539], ["O", 0.0144, 0.0411, 0.6349], ["Sc", 0.4792, 0.3049, 0.6645], ["O", 0.6213, 0.0337, 0.8411], ["O", 0.7475, 0.6574, 0.9018], ["La", 0.883, 0.0819, 0.7321], ["O", 0.9248, 0.6112, 0.8343], ["O", 0.4656, 0.9914, 0.9647], ["O", 0.334, 0.6398, 0.6375], ["La", 0.7891, 0.4597, 0.926], ["O", 0.4978, 0.1635, 0.909], ["O", 0.8423, 0.28, 0.9061], ["O", 0.6936, 0.6001, 0.7961], ["O", 0.157, 0.3287, 0.9671], ["La", 0.502, 0.8085, 0.742], ["O", 0.0582, 0.1505, 0.697], ["La", 0.2443, 0.8747, 0.7798], ["O", 0.045, 0.5367, 0.7836], ["Sc", 0.3249, 0.4584, 0.9438], ["La", 0.6389, 0.0709, 0.9287], ["O", 0.7933, 0.8377, 0.7015], ["O", 0.4886, 0.8268, 0.6906], ["O", 0.5219, 0.6565, 0.862], ["O", 0.1959, 0.5145, 0.836], ["O", 0.037, 0.314, 0.7505], ["La", 0.6594, 0.1254, 0.7912], ["La", 0.688, 0.571, 0.8525], ["La", 0.2216, 0.7185, 0.9273], ["O", 0.9795, 0.6658, 0.6936], ["La", 0.0699, 0.8219, 0.861], ["La", 0.6455, 0.062, 0.6686], ["La", 0.48, 0.3531, 0.7912], ["La", 0.316, 0.1108, 0.9387], ["O", 0.664, 0.4688, 0.6925], ["O", 0.4712, 0.9752, 0.6361], ["O", 0.6457, 0.3076, 0.9636], ["La", 0.2887, 0.4036, 0.8676], ["O", 0.7629, 0.8979, 0.7673], ["O", 0.5092, 0.487, 0.6353], ["O", 0.0248, 0.0307, 0.9646], ["O", 0.3015, 0.5523, 0.9083], ["O", 0.2729, 0.2855, 0.9171], ["La", 0.4102, 0.7797, 0.8413], ["La", 0.5737, 0.7347, 0.9123], ["O", 0.6667, 0.3329, 0.6382], ["O", 0.5, 0.4884, 0.964], ["La", 0.5468, 0.6516, 0.6716], ["O", 0.838, 0.3342, 0.694], ["O", 0.8291, 0.163, 0.9643], ["La", 0.0022, 0.2115, 0.9258], ["O", 0.4471, 0.341, 0.8419], ["O", 0.5072, 0.5933, 0.7313], ["La", 0.5157, 0.1747, 0.8595], ["O", 0.894, 0.8732, 0.8359], ["La", 0.0288, 0.5263, 0.7316], ["O", 0.6702, 0.8433, 0.6377], ["O", 0.0297, 0.6211, 0.894], ["La", 0.2708, 0.3777, 0.7278]]}, "definitions": "The barrier for holes is the channel's valence edge less the insulator's, and that for electrons is the insulator's conduction edge less the channel's. By our own rule, the glass's valence edge passes over one filled level for every 20 anions, which in oxides usually puts it 0.2 to 0.7 eV under the highest, and with nitrogen can put it further. Its conduction edge passes over up to as many empty levels that are spread over fewer than ten atoms.", "notes_on_the_results": {"known_limit": "Against 12 measured cases on GaN and SiC, ten of this method's conduction edges were within about 0.8 eV, as often high as low. MgO's was about 3 eV too low, and that of an oxide of Al and Ti 1.5 eV too high. So a change in the barrier for electrons between insulators was no better than predicting none. "}, "run_times": ["r²SCAN and HSE06 on the channel's crystal (8 atoms): 8 s on 16 vCPUs (Intel Xeon).", "melt, quench and vibrations of the glass with PET-MAD, 6 runs (100 atoms): 1,864 to 2,225 s each on 4 vCPUs (AMD EPYC).", "r²SCAN relaxation of the glass in the DFT code, 6 runs (100 atoms): 293 to 573 s each on 16 vCPUs (AMD EPYC, Intel Xeon).", "levels of the glass in the DFT code, once with HSE06 and twice with dielectric-dependent PBE0, 6 runs (100 atoms): 297 to 589 s each on 16 vCPUs (AMD EPYC, Intel Xeon).", "melt and quench of the insulator on the channel with PET-MAD, 10 runs (265 atoms): 746 to 1,531 s each on 16 vCPUs (AMD EPYC, Intel Xeon).", "r²SCAN relaxation of the stack in the DFT code, 10 runs (361 atoms): 221 to 709 s each on 16 vCPUs (AMD EPYC, Intel Xeon)."]}